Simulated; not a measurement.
{"formula": "LaRh2ZnSi", "space_group": "P4/nmm", "property": "orbital make-up of the electronic states", "method": {"name": "r²SCAN, with Löwdin's projections of the states", "program": "our DFT code", "known_error": "In our tests on 61 crystals, our DFT code and VASP agreed within 0.05 eV on a centre and 1 point on a share nine times in ten, but another choice of orbitals often changes a share by 10 to 60% of itself, and typically moves a centre by 0.1 eV, or by 0.3 for an early metal's d and 0.7 for a metal's p."}, "notes": ["Our DFT code projects the states on free atoms' orbitals, made orthogonal by Löwdin's method, and our own script averages over energy, so counts and shares are approximate.", "A shell's centre is the mean energy of the middle 80% of its filled states, over all its element's atoms, and its marks are the means around their 10% and 90% points. Its count includes its share of the bonds, so a formally empty shell has one too.", "In our tests against measurement (in arXiv:1505.05245 and arXiv:2007.11150), r²SCAN put the d states of Zn and Cd 1.6 to 3.2 eV too high.", "Energies are from the Fermi level, and states are counted down to −12 eV, or −17 for La 5d, Zn 3d and Si 3p. A shell may have gaps between its marks, so its centre is a mean and needn't be a level. Weight in a distant band can pull a mark far out, and the centre too.", "Densities of states are of both spins, and are converged to about 5%, except beside narrow peaks and in dips. Those at the Fermi level are averaged over about 0.1 eV, so beside a steep edge they take in its tail.", "The rest of the states lies in shells that aren't named, such as most elements' outer s, or in no orbital, as between the atoms. Most metals' empty p shells aren't projected on, so their neighbours' counts and shares take in part of that weight.", "The d shell of La is wide enough to take in part of the neighbours' states, so its weight in the filled states and at the Fermi level can be too high.", "The f shell of La is empty in the free atom, so its count is mixed in from other states, and its weight in the filled states and at the Fermi level depends much on the projection."], "values": {"filled_shells": {"La 5d": {"electrons_per_atom": 2.2, "centre_eV": -2.92, "lower_mark_eV": -6.8, "upper_mark_eV": -0.5}, "La 4f": {"electrons_per_atom": 0.2, "centre_eV": -2.07, "lower_mark_eV": -4.7, "upper_mark_eV": -0.4}, "Rh 4d": {"electrons_per_atom": 8.5, "centre_eV": -2.87, "lower_mark_eV": -5.0, "upper_mark_eV": -1.5}, "Zn 3d": {"electrons_per_atom": 10.0, "centre_eV": -7.4, "lower_mark_eV": -7.7, "upper_mark_eV": -7.1}, "Si 3p": {"electrons_per_atom": 2.7, "centre_eV": -3.74, "lower_mark_eV": -5.4, "upper_mark_eV": -1.0}}, "states_at_the_fermi_level_per_eV_per_atom": 0.34, "mean_states_per_eV_per_atom_in_ranges_from_the_fermi_level": {"−1.5 to 0 eV": 0.42, "−0.3 to 0 eV": 0.35, "0 to 0.3 eV": 0.42, "0 to 1.5 eV": 0.64}, "shares_at_the_fermi_level_percent": {"Rh 4d": 33, "La 5d": 27, "Si 3p": 13, "La 4f": 4, "the rest": 23}, "states_at_the_fermi_level_per_eV_per_atom_of_its_element": {"La 5d": 0.46, "La 4f": 0.067, "Rh 4d": 0.28, "Zn 3d": 0.008, "Si 3p": 0.22}}, "structure": {"origin_choice": 2, "cell": {"a": 4.115, "c": 10.559}, "sites": [["La", "2c", 0.25, 0.25, 0.2534], ["Rh", "2a", 0.75, 0.25, 0], ["Rh", "2c", 0.25, 0.25, 0.6528], ["Zn", "2b", 0.75, 0.25, 0.5], ["Si", "2c", 0.25, 0.25, 0.8826]], "relaxed_in": "r²SCAN", "starting_structure": "a guess, made by putting other elements into another crystal's structure, and relaxing or resizing it with learned potentials"}, "ground_state": {"method": "r²SCAN", "program": "our DFT code", "energy_above_hull_meV_per_atom": 0, "magnetic_order": "none"}, "notes_on_the_results": {"notes": ["Within 1.5 eV of the Fermi level the density of states, per eV and atom and averaged over about 0.1 eV, is highest (0.87) at +0.80 eV. Within 1.5 eV of the Fermi level it is lowest (0.34) at the Fermi level."]}, "run_times": {"this_property": ["Our DFT code, r²SCAN single point with density of states (10 atoms, 324 k-points, 1,792-point k-mesh for the density of states): 15 s on 16 vCPUs (AMD EPYC)."]}}